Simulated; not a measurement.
{"formula": "FeNi6Rh", "space_group": "P4/mmm", "property": "magnetic ground state among collinear orders", "method": {"name": "r²SCAN", "program": "dft", "known_error": "On metals of V to Ni other than oxides and halides in our tests, it told rightly whether a magnet has a net moment or is an antiferromagnet in 82 of 96, made strong magnets' net moments 14% too large on average, and gave moments to 13 of 22 that have no magnetic order. Its competing phases and elements may have used any of our builds. Put on one zero, their energies agreed within 0.13 meV per atom in nine of ten, but about one magnetic run in fifty ended in another state."}, "notes": ["The moments are spins alone, and a site's is that within a sphere whose radius is about 0.4 of its atom's shortest bond.", "A label such as Ni1 counts that element's sites, in the structure's order.", "Moments that are too large can reverse the polarisation's sign, as they do in iron.", "r²SCAN puts the magnetic metals Cr, Fe and Co too low in energy beside many of their compounds, so one that has been made can seem unstable, most of all where that element is among its competing phases.", "In our tests r²SCAN made most magnetic metals' net moments too large, a few by over half. A weak moment can be several times too large, and even a large one may not be real."], "caution": "Some of these results are doubtful; see the notes after them.", "structure": {"cell": {"a": 5.038, "c": 3.532}, "sites": [["Fe", "1a", 0, 0, 0], ["Ni", "2f", 0, 0.5, 0], ["Ni", "4k", 0.2459, 0.2459, 0.5], ["Rh", "1c", 0.5, 0.5, 0]], "relaxed_in": "r²SCAN", "starting_structure": "a calculated one from the Alexandria database"}, "values": {"magnetic_order": "ferromagnetic", "kind_of_order_is_decided_in_this_method": true, "net_moment_μB_per_formula_unit": 8.68, "magnetisation_T": 1.13, "site_moments_μB": {"Fe": 3.18, "Ni1": 0.87, "Ni2": 0.87, "Rh": 0.83}, "spin_polarisation_at_fermi_level_percent": -69, "list_of_orders": [{"order": "parallel spins", "energy_meV_per_magnetic_atom": 0}, {"order": "spins opposed in none of the Fe–Fe pairs at 3.53 Å and 1/4 at 5.04 Å", "energy_meV_per_magnetic_atom": 36}, {"order": "spins opposed in none of the Fe–Fe pairs at 3.53 Å and half at 5.04 Å", "energy_meV_per_magnetic_atom": 72}, {"order": "spins opposed in all of the Fe–Fe pairs at 3.53 Å and all at 5.04 Å", "energy_meV_per_magnetic_atom": 78}]}, "ground_state": {"method": "r²SCAN", "program": "dft", "energy_above_hull_meV_per_atom": 29}, "notes_on_the_results": {"notes": ["By their coarse meshes of k-points, the list's energies can be several meV off.", "The polarisation is averaged over about 0.1 eV, and is negative since it favours the minority spin.", "This is the lowest state found from ten collinear starts. The list's distances and energies, per Fe or Ni atom, are from rougher runs with fewer k-points, on the structure relaxed from parallel spins. With the two compared states relaxed and with the full k-points, the best other state of short period (spins opposed in none of the pairs at 3.53 Å and half at 5.04 Å) lies 70 meV per Fe or Ni atom higher. An order that turns over less often, as with two layers up and two down, or unevenly, as with one spin in four, lies closer to parallel spins, at +36 meV per Fe or Ni atom in the rougher runs, but isn't counted as the best other state. The list leaves out further states, from +96 up.", "The ground state leaves out spin–orbit coupling, which is strong on Rh, and can change or remove the moments, and with them the order and any gap."]}}